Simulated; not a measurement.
{"formula": "C6H10N8S2", "space_group": "C2/c", "property": "effective masses", "method": {"name": "r²SCAN+rVV10 without spin–orbit coupling or phonons, as the bare bands' conductivity masses, averaged over each edge's carriers at 300 K", "program": "The DFT code and BoltzTraP2 26.3.1"}, "notes": ["A carrier's mass is the harmonic mean over directions.", "The distance to the next band is the least at one k-point, among the states within 0.1 eV of the edge.", "Values are capped at 50 mₑ. A heavier mass is only rough, and the interpolation's noise can make it far too light.", "Coordinates of k are in the reciprocal axes of the conventional cell.", "The remaining notes are on the crystal's structure and ground state.", "In a crystal of molecules, the gap in r²SCAN+rVV10 was typically 35 to 45% narrower than by G₀W₀ in our tests."], "structure": {"cell": {"a": 8.391, "b": 13.646, "c": 9.202, "beta": 91.56}, "sites": [["C", "8f", 0.0112, 0.1392, 0.0168], ["C", "8f", 0.0685, 0.4616, 0.1977], ["C", "8f", 0.2047, 0.1563, 0.6788], ["H", "8f", 0.061, 0.0906, 0.4176], ["H", "8f", 0.0665, 0.4725, 0.6308], ["H", "8f", 0.0686, 0.3969, 0.1284], ["H", "8f", 0.0713, 0.1929, 0.0864], ["H", "8f", 0.0984, 0.0968, 0.9576], ["N", "8f", 0.0921, 0.2899, 0.5961], ["N", "8f", 0.0927, 0.1914, 0.5848], ["N", "8f", 0.1996, 0.3122, 0.6933], ["N", "8f", 0.2276, 0.2686, 0.2521], ["S", "8f", 0.2409, 0.0323, 0.7023]], "relaxed_in": "r²SCAN+rVV10", "starting_structure": "a measured one from the Crystallography Open Database"}, "values": {"electron_mass_mₑ": 4.9, "electron_masses_by_direction_mₑ": {"at 22° from [10−1]": 2.8, "along b": 6.0, "at 17° from [101]": 11}, "electron_density_of_states_mass_mₑ": 6.4, "effective_density_of_conduction_states_at_300_K_per_cm3": 4.1e+20, "conduction_bottom_at": "Γ", "distance_to_the_next_conduction_band_eV": 0.0, "hole_mass_mₑ": 3.6, "hole_masses_by_direction_mₑ": {"at 2° from a": 1.3, "at 2° from the normal to the ab plane": 18, "along b": "over 50"}, "hole_density_of_states_mass_mₑ": 7.9, "effective_density_of_valence_states_at_300_K_per_cm3": 5.5e+20, "valence_top_at": "near k = (0.5, 0, −0.44)", "distance_to_the_next_valence_band_eV": 0.0}, "ground_state": {"method": "r²SCAN+rVV10", "program": "dft", "energy_above_hull_meV_per_atom": 294, "magnetic_order": "none"}, "notes_on_the_results": {"notes": ["Holes, whose edge lies at a point near k = (0.5, 0, −0.44): 1.29 mₑ at 2° from a, 17.6 at 2° from the normal to the ab plane and 98 along b, with a harmonic mean of 3.56. Their density-of-states mass, with all bands and valleys, is 7.85 mₑ. At the edge's own wavevector, the next band lies 0.08 eV lower. Among the states within 0.1 eV of the edge, that vertical distance falls to zero.", "The remaining notes are on the crystal's structure and ground state.", "Its volume ends 7% smaller than in the measured structure from which it began. The calculation leaves out thermal and zero-point expansion.", "The crystal's relaxation began in space group P-1 with 52 atoms in the primitive cell, and ended within 0.03 Å of the higher symmetry of space group C2/c."], "on_the_method": {"known_error": "We have no test on crystals of molecules or on bands as narrow as its electrons' and holes', whose masses depend strongly on the functional, and whose real carriers often hop as small polarons."}}, "run_times": {"this_property": ["r²SCAN+rVV10 single point with band energies, 6 runs (52 atoms, 3×3×3 k-mesh): from 12 s (bands at 2 k-points) to 86 s (bands at 320 k-points) on 16 vCPUs (Intel Xeon), summing to 4.3 min.", "BoltzTraP2, band interpolation and Boltzmann transport (52 atoms, 7 bands, 576 irreducible k-points): 6 s on 4 vCPUs (AMD EPYC).", "Together these used 69 vCPU-minutes."]}}